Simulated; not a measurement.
{"formula": "Ni2ZnAl2", "space_group": "P4/mbm", "property": "plasma frequency and Fermi velocity", "method": {"name": "r²SCAN", "program": "The DFT code and BoltzTraP2 26.3.1", "known_error": "In our tests on 28 metals, its plasma frequencies missed the measured ones by 13% in the median and were mostly too high, most of all in the magnets Fe and FeSn, at 1.7 and 2.6 times the measured."}, "notes": ["BoltzTraP2 interpolated the bands from 416 irreducible k-points. The sums over the Fermi surface are at 300 K, without spin–orbit coupling. The plasma frequency is Drude's, unscreened. All electrons are taken to have one mean free path λ, which isn't calculated. Correlations that make electrons heavier are left out."], "values": {"plasma_frequency_eV": 4.89, "rms_fermi_velocity_1e5_m_per_s": 7.34, "resistivity_times_mean_free_path_1e-16_ohm_m2": 15.8, "lowest_plasma_frequency_eV": 4.83, "highest_plasma_frequency_eV": 5.02, "resistivity_times_mean_free_path_along_best_axis_1e-16_ohm_m2": 13.3, "resistivity_times_mean_free_path_along_worst_axis_1e-16_ohm_m2": 17.4}, "structure": {"cell": {"a": 6.668, "c": 2.861}, "sites": [["Ni", "4g", 0.1449, 0.6449, 0], ["Zn", "2a", 0, 0, 0], ["Al", "4h", 0.3491, 0.8491, 0.5]], "relaxed_in": "r²SCAN", "starting_structure": "a calculated one from the Alexandria database"}, "ground_state": {"method": "r²SCAN", "program": "dft", "energy_above_hull_meV_per_atom": 105, "magnetic_order": "none"}, "notes_on_the_results": {"notes": ["The plasma frequency is 4.83 eV in the ab plane and 5.02 along c, with a root mean square of 4.89. On their own k-mesh, these sums have 0.22 states per eV and atom at the Fermi level.", "The resistivity times λ is 17.4 × 10⁻¹⁶ Ω m² in the ab plane and 13.3 along c, with a harmonic mean of 15.8."]}, "run_times": {"this_property": ["r²SCAN single point with band energies (10 atoms, 350 k-points, bands at 72 k-points): 20 s on 4 vCPUs (Intel Xeon).", "r²SCAN single point with band energies, 4 runs (10 atoms, 350 k-points): from 9 s (bands at 170 k-points) to 25 s (bands at 320 k-points) on 16 vCPUs (Intel Xeon), summing to 58 s.", "BoltzTraP2, band interpolation and Boltzmann transport, 3 runs (10 atoms, 6 bands): from 9 s (72 irreducible k-points) to 11 s (416 irreducible k-points) on 4 vCPUs (AMD EPYC), summing to 29 s.", "Together these used 19 vCPU-minutes."]}}